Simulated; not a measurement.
{"formula": "SrCrO4", "space_group": "P2_1/c", "property": "relaxed structure and ground state", "method": {"name": "r²SCAN+D3", "program": "dft", "in_general": "The crystal is relaxed with density functional theory in a plane-wave PAW code, using r²SCAN+D3, with spin. That is r²SCAN, a meta-GGA functional, with the D3(BJ) correction for dispersion forces. DFT starts from a learned potential's guess (PET-MAD or PET-OMat) where that lies near the starting structure, and from the starting structure too where the guess goes far. A few collinear magnetic orders are tried wherever a moment survives, and the relaxation keeps the starting symmetry unless such an order lowers it. All this is at 0 K, for perfectly ordered crystals, without zero-point energy, spin–orbit coupling or a Hubbard U. D3 adds an attraction between pairs of atoms, whose strength goes by their elements and their numbers of neighbours. It is used with Becke–Johnson damping and without its three-body term. D4 has one, but its pair terms differ too, since they depend on charges and have other fitted numbers. In the binding between layers, chains or molecules, that difference outweighed the triples in about half of 38 crystals that we compared. For some elements the pairs' strength can change abruptly with the number of neighbours, which put steps of up to 75 meV per atom in the energies of their measured crystals as we scaled the cells. Such steps turned up with Cr, Mn, Fe, Co, Ni, Ge, Mo, Tc, Ru, Pd, In, Sn, W, Re, Tl and Pb, though seldom with some of them."}, "notes": ["The dispersion term of r²SCAN+D3 can change abruptly with an atom's number of neighbours. As we scaled measured crystals' cells, this put steps of up to 53 meV per atom in the energies of some with Cr. We didn't check this crystal or its elements' references for such a step. One could make its cell and energy wrong."], "values": {"volume_Å3_per_atom": 14.12, "density_g_per_cm3": 3.99, "formation_energy_eV_per_atom": -2.576, "band_gap_eV": 3.12, "least_direct_gap_eV": 3.15, "magnetic_order": "none"}, "structure": {"cell": {"a": 6.707, "b": 7.36, "c": 8.567, "beta": 126.72}, "sites": [["Sr", "4e", 0.1681, 0.1584, 0.272], ["Cr", "4e", 0.3136, 0.6659, 0.1976], ["O", "4e", 0.1204, 0.6607, 0.6203], ["O", "4e", 0.2026, 0.5045, 0.2582], ["O", "4e", 0.3297, 0.603, 0.0227], ["O", "4e", 0.4036, 0.221, 0.1207]], "relaxed_in": "r²SCAN+D3", "starting_structure": "a measured one from the Crystallography Open Database", "before_relaxation": {"space_group": "P2_1/c", "cell": {"a": 6.741, "b": 7.375, "c": 8.591, "beta": 126.77}, "sites": [["Sr", "4e", 0.1699, 0.159, 0.2719], ["Cr", "4e", 0.3108, 0.6649, 0.1977], ["O", "4e", 0.1177, 0.6627, 0.6201], ["O", "4e", 0.2022, 0.5055, 0.2584], ["O", "4e", 0.3275, 0.6012, 0.0256], ["O", "4e", 0.4105, 0.2179, 0.1224]]}}, "measured": ["Measured at an unlisted temperature: a = 6.741 Å, b = 7.375 Å, c = 8.591 Å and β = 126.77° (Effenberger and Pertlik, Zeitschrift für Kristallographie, 1986; COD 9014695). The relaxed volume is 0.9% smaller. In the measured cell, the relaxed fractional coordinates put every atom within 0.05 Å of its measured place."], "notes_on_the_results": {"notes": ["Relaxed SrCrO₄: space group P2_1/c, 24 atoms in the primitive cell, 14.12 Å³ per atom, 3.99 g/cm³", "Neighbours: Sr has 9 O at 2.56 to 2.92 Å [1 more O at 3.24 Å]. Cr has 4 O (2 at 1.63, 1 at 1.64 and 1 at 1.65 Å) [CrO₄ tetrahedron, angles 106 to 112°]. O1 has 1 Cr at 1.65 Å and 3 Sr (1 at 2.61, 1 at 2.70 and 1 at 2.92 Å). O2 has 1 Cr at 1.64 Å and 2 Sr at 2.57 and 2.60 Å. O3 has 1 Cr at 1.63 Å and 2 Sr at 2.59 and 2.74 Å. O4 has 1 Cr at 1.63 Å and 2 Sr at 2.56 and 2.61 Å. The shortest Sr–Cr distance is 3.33 Å.", "Formation energy: −2.576 eV per atom, from fcc Sr (space group Fm-3m, ferromagnetic in r²SCAN+D3, unlike the real metal; the moments lower it by about 8 meV per atom), antiferromagnetic bcc Cr (space group Im-3m) and O₂ molecules.", "Magnetism: no moments survive from a start with parallel spins.", "Band gap (r²SCAN+D3): 3.12 eV, indirect, from the zone-boundary point k = (0.5, 0, 0) to a point near k = (0.1, 0.17, 0.13). The least direct gap is 3.15 eV, at a point near k = (0.5, 0.09, 0). Here k is in the reciprocal axes of the conventional cell."]}, "run_times": {"this_calculation": ["The learned potential PET-OMat, first guess at the structure, which DFT may not use (24 atoms): 11 s on 4 vCPUs (AMD EPYC).", "r²SCAN+D3 single point, 2 runs (24 atoms): 6 s (36 k-points, spin-polarised) and 9 s (126 k-points) on 16 vCPUs (AMD EPYC).", "r²SCAN+D3 relaxation (24 atoms, 36 k-points, 6 steps): 15 s on 16 vCPUs (Intel Xeon).", "r²SCAN+D3 single point with band energies, 2 runs (24 atoms, 36 k-points): 10 s (bands at 40 k-points) and 11 s (bands at 90 k-points) on 16 vCPUs (AMD EPYC).", "r²SCAN+D3 single point with band energies (24 atoms, 36 k-points, bands at 8 k-points): 35 s on 4 vCPUs (Intel Xeon).", "s-dftd3, D3 dispersion energies at several volumes (24 atoms): 1 s on 4 vCPUs (AMD EPYC).", "Together these used 17 vCPU-minutes."]}}